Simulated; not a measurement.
{"formula": "Ta3NbFe2", "space_group": "P4/mmm", "property": "plasma frequency and Fermi velocity", "method": {"name": "r²SCAN", "program": "The DFT code and BoltzTraP2 26.3.1", "known_error": "In our tests on 28 metals, its plasma frequencies missed the measured ones by 13% in the median and were mostly too high, most of all in the magnets Fe and FeSn, at 1.7 and 2.6 times the measured."}, "notes": ["BoltzTraP2 interpolated the bands from 1848 irreducible k-points. The sums over the Fermi surface are at 300 K, without spin–orbit coupling. The plasma frequency is Drude's, unscreened. All electrons are taken to have one mean free path λ, which isn't calculated. Correlations that make electrons heavier are left out.", "These are the figures of the magnetic order that is given, and can change much with that order.", "The remaining notes are on the crystal's structure and ground state.", "r²SCAN puts the magnetic metals Cr, Fe and Co too low in energy beside many of their compounds, so one that has been made can seem unstable, most of all where that element is among its competing phases.", "r²SCAN can give a metal moments that are too large, or that the real one lacks, and can choose the wrong order."], "caution": "The crystal's structure or ground state is in some doubt; see the notes after the results.", "structure": {"cell": {"a": 3.138, "c": 9.565}, "sites": [["Ta", "1a", 0, 0, 0], ["Ta", "2g", 0, 0, 0.3159], ["Nb", "1d", 0.5, 0.5, 0.5], ["Fe", "2h", 0.5, 0.5, 0.158]], "relaxed_in": "r²SCAN", "starting_structure": "a calculated one from the Alexandria database"}, "values": {"plasma_frequency_eV": 4.38, "rms_fermi_velocity_1e5_m_per_s": 4.1, "resistivity_times_mean_free_path_1e-16_ohm_m2": 11.5, "lowest_plasma_frequency_eV": 2.0, "highest_plasma_frequency_eV": 5.17, "resistivity_times_mean_free_path_along_best_axis_1e-16_ohm_m2": 8.3, "resistivity_times_mean_free_path_along_worst_axis_1e-16_ohm_m2": 47.9}, "ground_state": {"method": "r²SCAN", "program": "dft", "energy_above_hull_meV_per_atom": 72, "magnetic_order": "antiferromagnetic", "kind_of_order_is_decided_in_this_method": false}, "notes_on_the_results": {"notes": ["The plasma frequency is 5.17 eV in the ab plane and 2.00 along c, with a root mean square of 4.38. On their own k-mesh, these sums have 0.68 states per eV and atom at the Fermi level.", "The resistivity times λ is 8.30 × 10⁻¹⁶ Ω m² in the ab plane and 47.9 along c, with a harmonic mean of 11.5.", "The remaining notes are on the crystal's structure and ground state.", "The magnetic order is undecided, since the lowest states are too close to rank with confidence."]}, "run_times": {"this_property": ["r²SCAN single point with band energies, 13 runs (12 atoms, 484 k-points, spin-polarised): from 21 s (bands at 63 k-points) to 53 s (bands at 320 k-points) on 16 vCPUs (AMD EPYC), summing to 8.3 min.", "BoltzTraP2, band interpolation and Boltzmann transport, 5 runs (12 atoms, 20 bands): from 6 s (63 irreducible k-points) to 36 s (1,848 irreducible k-points) on 4 vCPUs (AMD EPYC), summing to 70 s.", "Together these used 2.3 vCPU-hours."]}}